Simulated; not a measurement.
{"formula": "Cu8SiSe6", "space_group": "Pmn2_1", "property": "elastic stiffness", "method": {"name": "r²SCAN, from the stresses under small strains with the atoms relaxed, at 0 K", "program": "dft", "known_error": "In our tests of r²SCAN on semiconductors and insulators without moments, the bulk modulus was typically 6% from the measured one (167 crystals), and the shear modulus 4%, mostly too high (57)."}, "notes": ["The remaining notes are on the crystal's structure and ground state.", "r²SCAN puts Cu's and Ag's filled d levels too high, so such a compound's gap is typically 0.6 to 1.1 eV too narrow, and can close."], "caution": "Some of these results are doubtful; see the notes after them.", "structure": {"cell": {"a": 7.23, "b": 7.201, "c": 10.213}, "sites": [["Cu", "2a", 0, 0.0866, 0], ["Cu", "2a", 0, 0.2516, 0.442], ["Cu", "4b", 0.2176, 0.601, 0.8134], ["Cu", "4b", 0.1886, 0.6492, 0.1274], ["Cu", "4b", 0.1868, 0.0032, 0.2069], ["Si", "2a", 0, 0.7547, 0.4762], ["Se", "2a", 0, 0.2838, 0.207], ["Se", "2a", 0, 0.5035, 0.6096], ["Se", "2a", 0, 0.7589, 0.9555], ["Se", "2a", 0, 1.0077, 0.6029], ["Se", "4b", 0.2396, 0.2519, 0.8557]], "relaxed_in": "r²SCAN", "starting_structure": "a measured one from the Crystallography Open Database"}, "values": {"bulk_modulus_GPa": null, "shear_modulus_GPa": null, "young_modulus_GPa": null, "poisson_ratio": null, "elastically_stable": null, "elastic_constants_GPa": null, "density_g_per_cm3": 6.31}, "measured": ["Measured on Cu8SiSe6 (phase not stated): density 6.27 g/cm³ (theoretical density from X-ray cell)."], "ground_state": {"method": "r²SCAN", "program": "dft", "energy_above_hull_meV_per_atom": 74, "magnetic_order": "none"}, "notes_on_the_results": {"notes": ["A strain of about 1% moves atoms by up to 0.73 Å, too far for the stresses to be taken as linear in it, so there are no reliable elastic constants. The crystal is very soft along that motion, or unstable. Atoms of the site Cu4, counting that element's sites in the structure's order, move furthest, one of them roughly along [101], under the strain ε₁ = +1%, ε₄ = +1.5% (x along a and y in the plane of a and b).", "A linear fit to the stresses all the same gives, in GPa, C₁₁ = 71.9, C₁₂ = 38.5, C₁₃ = 57.2, C₂₂ = 87.8, C₂₃ = 50.2, C₃₃ = 91.7, C₄₄ = 22.7, C₅₅ = 13.9, C₆₆ = 19.1 (atoms relaxed under strains of about 1%, x along a and y in the plane of a and b). Hill's mean of those gives a bulk modulus of 59.2 GPa and a shear modulus of 17.5 GPa. These numbers may be far off, and don't count as results."]}, "run_times": {"this_property": ["r²SCAN relaxation in a fixed cell for the elastic constants, 6 runs (30 atoms, 96 k-points): from 2.2 min (5 steps) to 5.7 min (13 steps) on 16 vCPUs (AMD EPYC), summing to 20 min."]}}